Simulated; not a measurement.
{"title": "The residual resistivity of amorphous Ti80Si20", "composition, at.%": {"Ti": 80.0, "Si": 20.0}, "series": ["The residual resistivity of amorphous Ti–Si"], "method": "The Kubo–Greenwood formula, summed by our own script on the levels and velocities of plane-wave PAW DFT in VASP 6.6.1, in r²SCAN, PBEsol and LDA, all on structures that PBEsol relaxed at 400 eV on 2×2×2 k-points. Each method has one self-consistent run on each cell, on 8 other inequivalent k-points, at 400 eV, with a Gaussian smearing of 0.1 eV and the PBE PAW datasets Si and Ti_pv. The runs have no spin, and no moments were tried. A periodic cell conducts perfectly by itself, so each one's conductivity, as a mean over directions, was summed with an added scattering rate η of 0.1 to 0.5 eV (a Lorentzian's half width), and fitted to 1/(ρ + aη) + cη. The result is the cells' mean ρ, and the extrapolation is our own. The atoms are at rest, so it leaves out phonons, as well as grain boundaries, surfaces, spin–orbit coupling and localisation beyond the cell.", "structures found by": "Three glasses of 140 atoms in a cube were quenched on the learned potential PET-MAD-XS, which has no spin, with every mass set to 40 u. Each random packing was held at 3200 K for 4 ps, cooled to 960 K at a fixed volume, in 20 ps, and then further at zero pressure. The learned potential PET-MAD relaxed its atoms, and PBEsol then relaxed those and its volume. That is a far faster quench than any real one, and a deposited film may be less dense, differently ordered, partly crystalline or of several phases.", "our tests": "We haven't tested the size of the glass's cell, or the speed of its quench.", "lab check": "This method missed its lab check on glasses. r²SCAN (or PBEsol, for one with moments) was off by a factor of 1.5 on average, where our limit for passing is 1.35, against the measured resistivities of 14 amorphous alloys of transition metals with Si, Al or N. It was too low for 12 of them, and sevenfold too low for the richest in Si. It also put two of Ti with Si in the wrong order, among three pairs that differ only in composition. All were of two elements, only one had N, and none had Cu, Ru, Rh, Ir, B, C, O or two transition metals.", "results": {"r²SCAN": {"the residual resistivity, in µΩ·cm": 188, "the same from each cell alone, µΩ·cm": [184, 194, 186], "the same from η of 0.2 to 0.6 eV, µΩ·cm": 186, "states at the Fermi level, per eV and atom": 1.0}, "PBEsol": {"the residual resistivity, in µΩ·cm": 171, "the same from each cell alone, µΩ·cm": [167, 178, 168], "the same from η of 0.2 to 0.6 eV, µΩ·cm": 170, "states at the Fermi level, per eV and atom": 1.2}, "LDA": {"the residual resistivity, in µΩ·cm": 167, "the same from each cell alone, µΩ·cm": [163, 174, 163], "the same from η of 0.2 to 0.6 eV, µΩ·cm": 165, "states at the Fermi level, per eV and atom": 1.2}}, "the methods' range, as % of their mean": 12, "the relaxed cells, in PBEsol": {"density, g/cm³": 4.57, "shortest and typical distance from an atom of the first element to the nearest of the second, Å": {"Si–Si": [2.43, 3.55], "Si–Ti": [2.45, 2.53], "Ti–Ti": [2.35, 2.65]}}, "the first cell": {"vectors, Å": [[13.062, 0.0, 0.0], [0.0, 13.062, 0.0], [0.0, 0.0, 13.062]], "atoms, Å": [["Si", 10.39, 2.83, 4.9], ["Si", 7.92, 1.03, 5.92], ["Si", 1.66, 8.23, 3.3], ["Si", 12.04, 9.07, 8.54], ["Si", 1.06, 7.97, 12.5], ["Si", 1.75, 4.56, 3.35], ["Si", 5.06, 9.56, 10.97], ["Si", 4.84, 12.47, 0.4], ["Si", 4.68, 1.41, 10.12], ["Si", 6.3, 7.12, 6.67], ["Si", 11.44, 5.77, 2.43], ["Si", 4.86, 12.43, 4.04], ["Si", 10.08, 12.53, 2.97], ["Si", 13.03, 4.8, 6.82], ["Si", 7.39, 6.37, 1.55], ["Si", 0.07, 12.03, 2.27], ["Si", 3.9, 5.63, 12.56], ["Si", 10.93, 2.68, 12.6], ["Si", 10.1, 5.63, 10.08], ["Si", 4.9, 7.96, 4.87], ["Si", 0.01, 12.56, 5.76], ["Si", 5.1, 2.92, 1.16], ["Si", 10.85, 11.87, 12.39], ["Si", 3.01, 7.82, 8.4], ["Si", 2.04, 3.82, 10.22], ["Si", 5.0, 3.54, 6.09], ["Si", 8.45, 1.92, 9.47], ["Si", 9.22, 10.89, 5.75], ["Ti", 6.41, 10.66, 9.03], ["Ti", 0.75, 9.6, 1.4], ["Ti", 4.16, 3.54, 3.59], ["Ti", 1.03, 1.24, 1.53], ["Ti", 7.35, 9.44, 6.68], ["Ti", 0.98, 10.45, 4.33], ["Ti", 6.14, 10.16, 4.54], ["Ti", 9.46, 9.62, 8.12], ["Ti", 5.5, 7.83, 9.07], ["Ti", 3.88, 12.85, 8.32], ["Ti", 2.13, 5.41, 8.34], ["Ti", 11.31, 0.64, 0.99], ["Ti", 10.31, 0.13, 9.2], ["Ti", 1.64, 11.83, 9.93], ["Ti", 10.57, 4.33, 6.95], ["Ti", 10.35, 0.13, 5.52], ["Ti", 9.45, 4.92, 0.9], ["Ti", 3.76, 1.05, 2.21], ["Ti", 9.82, 8.49, 5.26], ["Ti", 5.88, 12.28, 6.55], ["Ti", 9.29, 5.11, 3.77], ["Ti", 0.46, 12.0, 12.76], ["Ti", 7.66, 12.33, 4.15], ["Ti", 0.95, 6.44, 5.03], ["Ti", 11.58, 5.11, 12.19], ["Ti", 8.81, 10.11, 3.23], ["Ti", 4.37, 5.33, 10.09], ["Ti", 12.61, 7.07, 10.48], ["Ti", 11.33, 11.28, 7.23], ["Ti", 4.31, 12.1, 10.99], ["Ti", 10.86, 6.89, 7.86], ["Ti", 11.93, 11.2, 9.93], ["Ti", 4.75, 9.48, 6.92], ["Ti", 3.62, 9.91, 3.47], ["Ti", 12.51, 4.12, 4.24], ["Ti", 2.43, 8.58, 5.84], ["Ti", 8.64, 6.17, 6.27], ["Ti", 2.05, 1.25, 10.09], ["Ti", 8.27, 7.26, 8.64], ["Ti", 6.37, 1.95, 7.72], ["Ti", 0.86, 6.38, 1.78], ["Ti", 2.5, 10.15, 12.12], ["Ti", 2.23, 3.82, 5.87], ["Ti", 9.6, 9.57, 12.7], ["Ti", 12.92, 3.85, 1.35], ["Ti", 5.52, 8.12, 2.39], ["Ti", 3.37, 6.43, 3.64], ["Ti", 0.56, 2.79, 12.08], ["Ti", 6.78, 11.29, 12.18], ["Ti", 7.63, 8.84, 10.87], ["Ti", 8.67, 2.04, 0.72], ["Ti", 10.67, 3.1, 2.27], ["Ti", 5.94, 5.43, 4.57], ["Ti", 11.35, 6.33, 5.19], ["Ti", 6.53, 0.8, 1.94], ["Ti", 8.67, 12.15, 0.94], ["Ti", 0.55, 7.26, 7.72], ["Ti", 3.15, 7.67, 1.02], ["Ti", 11.41, 10.89, 4.36], ["Ti", 3.7, 3.07, 8.34], ["Ti", 0.37, 2.8, 8.55], ["Ti", 6.07, 11.1, 2.14], ["Ti", 12.48, 8.74, 5.96], ["Ti", 10.28, 8.36, 10.41], ["Ti", 9.6, 7.66, 2.26], ["Ti", 9.24, 0.75, 11.68], ["Ti", 0.98, 10.57, 7.52], ["Ti", 8.5, 4.26, 8.5], ["Ti", 1.6, 2.18, 4.03], ["Ti", 4.72, 9.81, 0.44], ["Ti", 6.05, 4.95, 7.95], ["Ti", 12.66, 4.87, 9.58], ["Ti", 3.83, 3.11, 11.87], ["Ti", 7.54, 7.5, 4.08], ["Ti", 12.27, 9.72, 12.03], ["Ti", 9.85, 1.97, 7.33], ["Ti", 8.77, 3.74, 11.49], ["Ti", 12.12, 1.07, 3.66], ["Ti", 3.46, 10.19, 9.07], ["Ti", 6.85, 0.01, 9.96], ["Ti", 1.13, 9.14, 10.03], ["Ti", 12.85, 0.2, 8.34], ["Ti", 4.96, 5.45, 1.8], ["Ti", 1.98, 12.87, 3.96], ["Ti", 8.73, 1.62, 3.39], ["Ti", 2.62, 11.68, 1.46], ["Ti", 6.35, 3.29, 10.19], ["Ti", 6.11, 1.79, 4.4], ["Ti", 8.98, 6.84, 12.38], ["Ti", 7.87, 3.62, 5.77], ["Ti", 12.54, 2.09, 6.14], ["Ti", 8.33, 12.33, 7.71], ["Ti", 7.22, 3.77, 2.41], ["Ti", 1.37, 5.44, 12.07], ["Ti", 5.76, 7.41, 12.54], ["Ti", 11.15, 10.46, 1.57], ["Ti", 12.31, 0.7, 11.09], ["Ti", 3.23, 7.65, 11.0], ["Ti", 10.87, 2.86, 9.89], ["Ti", 6.13, 1.36, 12.37], ["Ti", 6.45, 4.57, 12.72], ["Ti", 7.52, 9.11, 0.96], ["Ti", 9.04, 11.17, 10.5], ["Ti", 12.09, 8.25, 3.29], ["Ti", 11.66, 7.57, 0.45], ["Ti", 1.85, 1.14, 6.97], ["Ti", 3.91, 1.22, 5.68], ["Ti", 3.91, 6.11, 6.49], ["Ti", 2.58, 3.8, 1.12], ["Ti", 2.7, 0.64, 12.59], ["Ti", 7.17, 5.87, 10.46], ["Ti", 3.17, 11.54, 5.95]]}, "run_times": ["melting and quenching, on the learned potential PET-MAD-XS, 3 runs (140 atoms): 720 to 919 s each on 4 vCPUs (AMD EPYC).", "relaxations with the learned potential PET-MAD, and not DFT, 3 runs (140 atoms): 26 to 55 s each on 4 vCPUs (AMD EPYC).", "PBEsol relaxation, in VASP, 3 runs (140 atoms): 1,994 to 4,466 s each on 32 vCPUs (AMD EPYC, Intel Xeon).", "r²SCAN single point with optical matrix elements, in VASP, 3 runs (140 atoms): 1,838 to 2,255 s each on 32 vCPUs (AMD EPYC).", "PBEsol single point with optical matrix elements, in VASP, 3 runs (140 atoms): 1,178 to 1,558 s each on 32 vCPUs (AMD EPYC, Intel Xeon).", "LDA single point with optical matrix elements, in VASP, 3 runs (140 atoms): 1,381 to 1,977 s each on 32 vCPUs (AMD EPYC)."]}